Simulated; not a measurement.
{"formula": "Sr10Mg5W4MoO30", "space_group": "P-1", "property": "electric field gradients and quadrupole couplings", "method": {"name": "r²SCAN", "program": "dft", "known_error": "In our tests on 74 crystals, 83 quadrupole couplings of various elements lay typically 10% from the measured ones, and within 25% four times in five, though small ones can be far off."}, "notes": ["The gradients are for atoms at rest. Vzz is the tensor's principal value of largest size. A coupling is the size of eQVzz/h, for the isotope's tabulated quadrupole moment Q (Stone, IAEA, INDC(NDS)-0833, 2021). A site's number counts its element's sites in the structure's order.", "Spin–orbit coupling is left out, which can move the gradients at and beside W. In our tests it moved some heavy elements' by next to nothing, and Bi's in Bi₂Se₃ by over half.", "We haven't compared a gradient at W1 and W2 with measurement, so the known error doesn't cover it.", "The remaining notes are on the crystal's structure and ground state.", "The gap in r²SCAN is typically 20 to 30% too narrow, by our tests."], "caution": "Some of these results are doubtful; see the notes after them.", "values": {"sites": {"Sr1": {"Vzz_1e21_V_per_m2": -3.24, "asymmetry": 0.07, "isotope": "87Sr", "quadrupole_coupling_size_MHz": 23.9, "highest_NQR_line_MHz": 3.99}, "Sr2": {"Vzz_1e21_V_per_m2": -3.29, "asymmetry": 0.04, "isotope": "87Sr", "quadrupole_coupling_size_MHz": 24.3, "highest_NQR_line_MHz": 4.04}, "Sr3": {"Vzz_1e21_V_per_m2": -3.19, "asymmetry": 0.05, "isotope": "87Sr", "quadrupole_coupling_size_MHz": 23.5, "highest_NQR_line_MHz": 3.92}, "Sr4": {"Vzz_1e21_V_per_m2": -3.28, "asymmetry": 0.04, "isotope": "87Sr", "quadrupole_coupling_size_MHz": 24.2, "highest_NQR_line_MHz": 4.03}, "Sr5": {"Vzz_1e21_V_per_m2": -3.3, "asymmetry": 0.05, "isotope": "87Sr", "quadrupole_coupling_size_MHz": 24.3, "highest_NQR_line_MHz": 4.06}, "Mg1": {"Vzz_1e21_V_per_m2": 0.083, "asymmetry": 0.15, "Vzz_axis": "at 19° to its shortest bond (to O)", "isotope": "25Mg", "quadrupole_coupling_size_MHz": 0.401, "highest_NQR_line_MHz": 0.12}, "Mg2": {"Vzz_1e21_V_per_m2": 0.087, "asymmetry": 0.2, "Vzz_axis": "at 18° to its shortest bond (to O)", "isotope": "25Mg", "quadrupole_coupling_size_MHz": 0.421, "highest_NQR_line_MHz": 0.125}, "Mg3": {"Vzz_1e21_V_per_m2": 0.088, "asymmetry": 0.2, "Vzz_axis": "at 20° to its shortest bond (to O)", "isotope": "25Mg", "quadrupole_coupling_size_MHz": 0.423, "highest_NQR_line_MHz": 0.126}, "W1": {"Vzz_1e21_V_per_m2": 1.88, "asymmetry": 0.13}, "W2": {"Vzz_1e21_V_per_m2": 1.83, "asymmetry": 0.08}, "Mo": {"Vzz_1e21_V_per_m2": 0.93, "asymmetry": 0.14, "isotope": "95Mo", "quadrupole_coupling_size_MHz": 0.492, "highest_NQR_line_MHz": 0.147}, "O1": {"Vzz_1e21_V_per_m2": 0.6, "asymmetry": 0.05, "isotope": "17O", "quadrupole_coupling_size_MHz": 0.371, "highest_NQR_line_MHz": 0.111}, "O2": {"Vzz_1e21_V_per_m2": 0.74, "asymmetry": 0.7, "isotope": "17O", "quadrupole_coupling_size_MHz": 0.461, "highest_NQR_line_MHz": 0.128}, "O3": {"Vzz_1e21_V_per_m2": 0.75, "asymmetry": 0.52, "isotope": "17O", "quadrupole_coupling_size_MHz": 0.466, "highest_NQR_line_MHz": 0.133}, "O4": {"Vzz_1e21_V_per_m2": 0.76, "asymmetry": 0.54, "isotope": "17O", "quadrupole_coupling_size_MHz": 0.471, "highest_NQR_line_MHz": 0.134}, "O5": {"Vzz_1e21_V_per_m2": 0.75, "asymmetry": 0.71, "isotope": "17O", "quadrupole_coupling_size_MHz": 0.463, "highest_NQR_line_MHz": 0.129}, "O6": {"Vzz_1e21_V_per_m2": 0.48, "asymmetry": 0.03, "isotope": "17O", "quadrupole_coupling_size_MHz": 0.298, "highest_NQR_line_MHz": 0.089}, "O7": {"Vzz_1e21_V_per_m2": 0.61, "asymmetry": 0.04, "isotope": "17O", "quadrupole_coupling_size_MHz": 0.375, "highest_NQR_line_MHz": 0.112}, "O8": {"Vzz_1e21_V_per_m2": 0.58, "asymmetry": 0.94, "isotope": "17O", "quadrupole_coupling_size_MHz": 0.356, "highest_NQR_line_MHz": 0.095}, "O9": {"Vzz_1e21_V_per_m2": 0.6, "asymmetry": 0.69, "isotope": "17O", "quadrupole_coupling_size_MHz": 0.37, "highest_NQR_line_MHz": 0.103}, "O10": {"Vzz_1e21_V_per_m2": 0.76, "asymmetry": 0.55, "isotope": "17O", "quadrupole_coupling_size_MHz": 0.468, "highest_NQR_line_MHz": 0.133}, "O11": {"Vzz_1e21_V_per_m2": 0.75, "asymmetry": 0.72, "isotope": "17O", "quadrupole_coupling_size_MHz": 0.462, "highest_NQR_line_MHz": 0.128}, "O12": {"Vzz_1e21_V_per_m2": 0.62, "asymmetry": 0.07, "isotope": "17O", "quadrupole_coupling_size_MHz": 0.382, "highest_NQR_line_MHz": 0.114}, "O13": {"Vzz_1e21_V_per_m2": 0.61, "asymmetry": 0.04, "isotope": "17O", "quadrupole_coupling_size_MHz": 0.375, "highest_NQR_line_MHz": 0.112}, "O14": {"Vzz_1e21_V_per_m2": 0.77, "asymmetry": 0.74, "isotope": "17O", "quadrupole_coupling_size_MHz": 0.475, "highest_NQR_line_MHz": 0.131}, "O15": {"Vzz_1e21_V_per_m2": 0.74, "asymmetry": 0.57, "isotope": "17O", "quadrupole_coupling_size_MHz": 0.461, "highest_NQR_line_MHz": 0.131}}}, "structure": {"cell": {"a": 5.57, "b": 5.598, "c": 23.02, "alpha": 89.6, "beta": 83.1, "gamma": 60.28}, "sites": [["Sr", "2i", 0.0988, 0.4509, 0.3505], ["Sr", "2i", 0.1007, 0.9494, 0.8501], ["Sr", "2i", 0.2997, 0.8506, 0.5492], ["Sr", "2i", 0.3007, 0.3493, 0.0502], ["Sr", "2i", 0.4993, 0.2508, 0.7498], ["Mg", "1a", 0, 0, 0], ["Mg", "2i", 0.1999, 0.4, 0.2002], ["Mg", "2i", 0.3996, 0.8002, 0.3998], ["W", "2i", 0.2001, 0.8999, 0.6999], ["W", "2i", 0.4, 0.3, 0.8999], ["Mo", "1g", 0, 0.5, 0.5], ["O", "2i", 0.0116, 0.2427, 0.7463], ["O", "2i", 0.0398, 0.2142, 0.2577], ["O", "2i", 0.0591, 0.9372, 0.3557], ["O", "2i", 0.1403, 0.4628, 0.8444], ["O", "2i", 0.1604, 0.1856, 0.9425], ["O", "2i", 0.1866, 0.158, 0.4535], ["O", "2i", 0.2113, 0.6428, 0.9464], ["O", "2i", 0.2388, 0.6139, 0.4572], ["O", "2i", 0.2615, 0.3362, 0.555], ["O", "2i", 0.3403, 0.8626, 0.0445], ["O", "2i", 0.3604, 0.5856, 0.1426], ["O", "2i", 0.3884, 0.5571, 0.6534], ["O", "2i", 0.4114, 0.0427, 0.1465], ["O", "2i", 0.4402, 0.0139, 0.6573], ["O", "2i", 0.4596, 0.7373, 0.7554]], "relaxed_in": "r²SCAN", "starting_structure": "a calculated one from the Materials Project"}, "ground_state": {"method": "r²SCAN", "program": "dft", "energy_above_hull_meV_per_atom": 0, "magnetic_order": "none"}, "notes_on_the_results": {"notes": ["Where the asymmetry is near 1, Vzz's sign and axis say little."]}, "run_times": {"this_property": ["r²SCAN single point with electric field gradients (50 atoms, 70 k-points): 82 s on 16 vCPUs (Intel Xeon)."]}}